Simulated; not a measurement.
{"formula": "KCl", "space_group": "Fm-3m", "property": "relaxed structure and ground state", "method": {"name": "PBE", "program": "dft", "in_general": "The crystal is relaxed with density functional theory in a plane-wave PAW code, using PBE, a GGA functional, with spin. DFT starts from a learned potential's guess (PET-MAD or PET-OMat) where that lies near the starting structure, and from the starting structure too where the guess goes far. A few collinear magnetic orders are tried wherever a moment survives, and the relaxation keeps the starting symmetry unless such an order lowers it. All this is at 0 K, for perfectly ordered crystals, without zero-point energy, spin–orbit coupling, a Hubbard U or long-range dispersion forces."}, "values": {"volume_Å3_per_atom": 32.43, "density_g_per_cm3": 1.91, "formation_energy_eV_per_atom": -1.999, "band_gap_eV": 5.05, "least_direct_gap_eV": 5.05, "magnetic_order": "none"}, "structure": {"cell": {"a": 6.378}, "sites": [["K", "4a", 0, 0, 0], ["Cl", "4b", 0.5, 0.5, 0.5]], "relaxed_in": "PBE", "starting_structure": "a measured one from the Crystallography Open Database", "before_relaxation": {"space_group": "Fm-3m", "cell": {"a": 6.288}, "sites": [["K", "4a", 0, 0, 0], ["Cl", "4b", 0.5, 0.5, 0.5]]}}, "measured": ["Measured at 298 K: a = 6.288 Å (Walker et al., American Mineralogist 89, 204, 2004; COD 9003112). The relaxed volume is 4.4% larger."], "notes_on_the_results": {"notes": ["Relaxed KCl: space group Fm-3m, 2 atoms in the primitive cell, 32.43 Å³ per atom, 1.91 g/cm³", "Neighbours: K has 6 Cl at 3.19 Å [KCl₆ octahedron]. Cl has 6 K at 3.19 Å.", "Formation energy: −1.999 eV per atom, from bcc K (space group Im-3m) and Cl₂ molecules.", "Magnetism: no moments survive from a start with parallel spins.", "Band gap (PBE): 5.05 eV, direct, at Γ."]}, "run_times": {"this_calculation": ["PBE single point, 2 runs (2 atoms): 1 s (8×8×8 k-mesh) and 3 s (5×5×5 k-mesh, spin-polarised) on 4 vCPUs.", "PBE relaxation (2 atoms, 5×5×5 k-mesh, 4 steps): 5 s on 4 vCPUs (Intel Xeon).", "PBE single point with band energies, 2 runs (2 atoms, 5×5×5 k-mesh): 1 s (bands at 47 k-points) and 1 s (bands at 2 k-points) on 4 vCPUs (AMD EPYC).", "Together these used 44 vCPU-seconds."]}}